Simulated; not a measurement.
{"formula": "CoI2F2", "space_group": "Cmmm", "property": "band gap", "method": {"name": "HSE06, without phonons or spin–orbit coupling", "program": "dft", "known_error": "In our tests on 44 magnetic insulators of 3d metals, HSE06 missed the measured gap, mostly an edge of absorption, by 0.7 eV on average, and was usually too wide."}, "notes": ["Whether the gap is direct is judged in the zone of the magnetic cell, which is twice as large as the crystal's primitive cell and folds its bands.", "Spin–orbit coupling, which is left out, may narrow or close this gap.", "In our tests on 207 iodides, it took 0.2 eV off the gap in the median, and up to 0.5.", "HSE06 can hold up moments and open a false gap in a compound that is really a metal, as many with one d electron or a mixed valence are.", "HSE06 with spin–orbit coupling isn't set up here for magnets.", "The remaining notes are on the crystal's structure and ground state.", "r²SCAN+U+rVV10 can choose the wrong magnetic order, or give one to a crystal that really has none."], "caution": "The crystal's structure or ground state is in some doubt; see the notes after the results.", "values": {"band_gap_eV": 0.11, "gap_type": "indirect", "least_direct_gap_eV": 0.17, "band_gap_with_spin_orbit_eV": null, "sizes_of_the_largest_moments_within_atomic_spheres_μB": {"Co": 2.8, "I": 0.27, "F": 0.19}}, "structure": {"cell": {"a": 6.443, "b": 8.201, "c": 4.113}, "sites": [["Co", "2a", 0, 0, 0], ["I", "4j", 0, 0.2442, 0.5], ["F", "4g", 0.2729, 0, 0]], "relaxed_in": "r²SCAN+U+rVV10 (U = 2.3 eV on Co)", "starting_structure": "a calculated one from the Open Quantum Materials Database"}, "ground_state": {"method": "r²SCAN+U+rVV10", "program": "dft", "energy_above_hull_meV_per_atom": 429, "band_gap_eV": 0.0, "band_gap_with_spin_orbit_eV": 0.0, "magnetic_order": "antiferromagnetic"}, "notes_on_the_results": {"notes": ["The remaining notes are on the crystal's structure and ground state.", "In its magnetic order, a distortion shifts atoms by up to 0.02 Å, which is averaged out in the structure that is given.", "The crystal comes out as a metal with its U, which suits insulators: a U favours moments, and an order of charges or orbitals that would open a gap can be missed."]}, "run_times": {"this_property": ["HSE06 single point with band energies, 4 runs (10 atoms, 80 k-points, spin-polarised): from 67 s (bands at 5 k-points) to 2.5 min (bands at 8 k-points) on 16 vCPUs (Intel Xeon), summing to 6.3 min.", "PBEsol+U single point, 2 runs (10 atoms, 12 k-points, spin-polarised): 9 s each on 4 vCPUs (Intel Xeon).", "PBEsol+U search for the lowest filling of the orbitals (10 atoms, 12 k-points, spin-polarised, light settings): 2.4 min on 4 vCPUs (Intel Xeon).", "Together these used 1.9 vCPU-hours."]}}